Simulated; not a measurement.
{"material": "ZrO2 with Y on 6.25% of the cation sites, Ga on 6.25% of the cation sites and compensating vacancies on 3.12% of the O sites, stress-free", "series": ["ZrO2 with 2 X on cation sites, 2 Ga on cation sites and 2 anion vacancies, in a cell of 32 formula units, stress-free: the element X changes", "ZrO2 with 2 Y on cation sites, 2 X on cation sites and 2 anion vacancies, in a cell of 32 formula units, stress-free: the element X changes", "Fluorite oxides with 2 Y on cation sites, 2 Ga on cation sites and 2 anion vacancies, in a cell of 32 formula units, stress-free: the host changes", "ZrO2 with n Y on cation sites, n Ga on cation sites and n anion vacancies, in a cell of 32 formula units, stress-free: the number n changes"], "method": "Plane-wave PAW DFT in our DFT code, with static nuclei, in a neutral periodic cell of 32 formula units, Zr28Y2Ga2O62. Structures were searched with the learned potential PET-MAD, which also proposed the steps, and relaxed on r²SCAN+rVV10's forces at the k-point (¼, ¼, ¼). Values in r²SCAN, PBEsol and LDA are each relaxed again in that functional, on its own lattice, and HSE06's are single points on the r²SCAN+rVV10 structures. Energies, gaps and charges are taken on four k-points that include Γ, after a search for lower electronic states, which also tries spin in the main method, and in the others if the gap is narrow. A gap is between the last filled and the first empty level there, a defect's included. The smooth cutoff is centred at 570 eV, or 510 eV in HSE06. The cell's edges are free and its angles held, but for the monoclinic phase's own. The polar phase's long axis is a, its polar and spacer layers alternate along b, and its polar axis is c. Space groups are those of the pure oxides. Each phase was tested for a plateau by relaxing its atoms further, towards 0.001 eV/Å, and then its cell if they moved, and any fall of over 0.5 meV per formula unit was kept. The cations are in one fixed quasi-random arrangement. Coordinations are Hoppe's effective ones, with their weighted bond lengths. PET-MAD tried each compensating vacancy or guest anion on each site in turn, separately in each stress-free phase. With several such vacancies that reaches only a few of their arrangements, so a phase's lowest one may lie several to tens of meV per formula unit under the one that is given. The search for the tetragonal phase leans against forms in which Hf and Zr lose their eighth bond, and of two searches for a sevenfold phase, one that keeps it whole is preferred to one that half collapses. Two cells' levels are lined up by the mean electrostatic potential at their O atoms. There is no vibrational, surface or interface energy.", "known_errors": ["The checks against measurements give mean differences, for r²SCAN+rVV10 unless another method is named. Our marks were set beforehand. A value's is in brackets, and changes between compositions or stresses have to be within 50% of their size, with 80% going the right way.", "The polar phase's lattice constants, against measured ones of HfO2 with Ce, Y or Zr and of ZrO2: 0.6% off on 16 values (mark 1%). This met our marks.", "The HSE06 gap, against a film of Hf0.5Zr0.5O2: 6% too high on 1 value (mark 10%). This met our marks.", "The tetragonal phase's energy over the monoclinic's at 0 K, against the heats of that change in hot HfO2 and ZrO2: 28% too high on 2 values (mark 30%); the change is 98% off. This missed our marks.", "Whether the dopants with which one lab found a high remanent polarisation (Y, La, Sr, Ba, Nd, Sm and Er) favour polar over monoclinic HfO2, at 6.25%, more than those with a low one (Al, Ga, In, Mg, Co and Ni): 42 of 42 pairs go the right way. This met our marks. The order within either group wasn't tested.", "Which way HfO2's phases move with more Y, Sr, Ba, Mg or Ce, against experiment: 5 of 6 go the right way. This met our marks. The wrong one is Mg's.", "Other dopants weren't checked, nor the effects of vacancies or strain.", "VASP's r²SCAN+rVV10 differs by 6% on 23 energies (of 36 meV per formula unit on average).", "In undoped crystals, on 33 energies (of 47 meV per formula unit on average), the differences from the RPA are 6% for r²SCAN+rVV10, 33% for r²SCAN, 13% for PBEsol, 35% for LDA and 50% for HSE06.", "A doped cell's stress-free phases are searched twice, the second time harder. So a lower form may remain.", "Another quasi-random arrangement of the dopants changed 84 energies between phases by 24% on average, and 28 meV per formula unit at most."], "doubts": ["Some of these results are doubtful; see the notes after them."], "energy_over_the_polar_phase_meV_per_formula_unit": {"monoclinic (P2₁/c)": {"r²SCAN+rVV10": -18.3, "r²SCAN": -33.5, "PBEsol": -34.3, "HSE06": -45.4, "methods_agree_on_the_sign": "yes among these, but the polar phase isn't kept in LDA"}, "antipolar orthorhombic (Pbca)": {"r²SCAN+rVV10": 2.9, "r²SCAN": 7.2, "PBEsol": 4.3, "HSE06": 10.3, "methods_agree_on_the_sign": "yes among these, but the polar phase isn't kept in LDA"}, "tetragonal (P4₂/nmc)": {"r²SCAN+rVV10": -31.3, "r²SCAN": -24.3, "PBEsol": -29.5, "HSE06": -22.5, "methods_agree_on_the_sign": "yes among these, but the polar phase isn't kept in LDA"}}, "lowest_of_these": {"r²SCAN+rVV10": "tetragonal", "r²SCAN": "monoclinic", "PBEsol": "monoclinic", "HSE06": "monoclinic"}, "r²SCAN+rVV10_over_the_polar_phase_in_two_other_quasi_random_arrangements_searched_once_meV_per_formula_unit": [{"monoclinic": -29.0, "antipolar": -5.1, "tetragonal": -24.3}, {"monoclinic": -32.9, "antipolar": 0.3, "tetragonal": -21.9}], "changes": {"from": "ZrO2, stress-free", "the monoclinic (P2₁/c) phase's energy over the polar phase's, in meV per formula unit": {"r²SCAN+rVV10": 15.9, "r²SCAN": 16.9, "PBEsol": 18.4, "HSE06": 17.3, "methods_agree_on_the_sign": "yes among these, but the polar phase isn't kept in LDA"}, "the antipolar orthorhombic (Pbca) phase's energy over the polar phase's, in meV per formula unit": {"r²SCAN+rVV10": 16.7, "r²SCAN": 17.2, "PBEsol": 15.5, "HSE06": 17.7, "methods_agree_on_the_sign": "yes among these, but the polar phase isn't kept in LDA"}, "the tetragonal (P4₂/nmc) phase's energy over the polar phase's, in meV per formula unit": {"r²SCAN+rVV10": -58.1, "r²SCAN": -54.7, "PBEsol": -55.5, "HSE06": -54.2, "methods_agree_on_the_sign": "yes among these, but the polar phase isn't kept in LDA"}, "the polar phase's gap, in eV": {"r²SCAN+rVV10": -0.38, "r²SCAN": -0.35, "PBEsol": -0.31, "HSE06": -0.39, "methods_agree_on_the_sign": "yes among these, but the polar phase isn't kept in LDA"}, "the polar phase's last filled and first empty levels, in eV": {"HSE06": [0.05, -0.33]}}, "phases": {"polar orthorhombic (Pca2₁)": {"search": "PET-MAD relaxed 379 starts, of which 143 kept this phase, and r²SCAN+rVV10 refined 18.", "r²SCAN+rVV10": {"a_b_c_A": [5.253, 5.082, 5.094], "volume_per_cation_site_A3": 34.0, "by_element": {"Y": {"coordination": 6.8, "bond_A": 2.282, "bader_charge_e": 2.26}, "Zr": {"coordination": 6.5, "bond_A": 2.136, "bader_charge_e": 2.68}, "Ga": {"coordination": 5.0, "bond_A": 1.969, "bader_charge_e": 2.0}, "O": {"coordination": 3.3, "bond_A": 2.131, "bader_charge_e": -1.35}}, "mean_anion_shifts_from_fluorite_A": {"tetragonal_along_a": 0.326, "polar_along_c": 0.227, "antipolar_along_c": 0.212}, "rms_shift_from_the_pure_phase_A": 0.19}, "r²SCAN": {"a_b_c_A": [5.27, 5.092, 5.107]}, "PBEsol": {"a_b_c_A": [5.24, 5.073, 5.084]}, "gap_eV": {"r²SCAN+rVV10": 4.02, "r²SCAN": 4.05, "PBEsol": 3.56, "HSE06": 5.13}, "lowest_sites_found": [{"what": "anion vacancy", "bonded_sites": ["Ga", "Zr", "Zr", "Zr"], "nearest_dopant_A": 2.2, "nearest_vacancy_A": 5.2}, {"what": "anion vacancy", "bonded_sites": ["Ga", "Zr", "Zr"], "nearest_dopant_A": 2.1, "nearest_vacancy_A": 5.2}]}, "monoclinic (P2₁/c)": {"search": "PET-MAD relaxed 171 starts, of which 171 kept this phase, and r²SCAN+rVV10 refined 18.", "r²SCAN+rVV10": {"a_b_c_A": [5.286, 5.158, 5.212], "angles_deg": [90.0, 90.0, 98.9], "volume_per_cation_site_A3": 35.11, "by_element": {"Y": {"coordination": 6.7, "bond_A": 2.266, "bader_charge_e": 2.24}, "Zr": {"coordination": 6.5, "bond_A": 2.134, "bader_charge_e": 2.68}, "Ga": {"coordination": 5.3, "bond_A": 1.974, "bader_charge_e": 2.0}, "O": {"coordination": 3.3, "bond_A": 2.129, "bader_charge_e": -1.34}}}, "r²SCAN": {"a_b_c_A": [5.321, 5.183, 5.215], "angles_deg": [90.0, 90.0, 99.2]}, "PBEsol": {"a_b_c_A": [5.292, 5.16, 5.199], "angles_deg": [90.0, 90.0, 99.4]}, "LDA": {"a_b_c_A": [5.233, 5.114, 5.166], "angles_deg": [90.0, 90.0, 99.1]}, "gap_eV": {"r²SCAN+rVV10": 4.14, "r²SCAN": 4.12, "PBEsol": 3.62, "LDA": 3.67, "HSE06": 5.24}, "last_filled_and_first_empty_levels'_shifts_from_the_polar_phase_eV": {"HSE06": [-0.02, 0.09]}, "lowest_sites_found": [{"what": "anion vacancy", "bonded_sites": ["Ga", "Zr", "Zr"], "nearest_dopant_A": 2.0, "nearest_vacancy_A": 2.9}, {"what": "anion vacancy", "bonded_sites": ["Ga", "Zr", "Zr"], "nearest_dopant_A": 2.1, "nearest_vacancy_A": 2.9}]}, "antipolar orthorhombic (Pbca)": {"search": "PET-MAD relaxed 187 starts, of which 180 kept this phase, and r²SCAN+rVV10 refined 18.", "r²SCAN+rVV10": {"a_b_c_A": [5.209, 5.063, 5.111], "volume_per_cation_site_A3": 33.7, "by_element": {"Y": {"coordination": 6.7, "bond_A": 2.283, "bader_charge_e": 2.25}, "Zr": {"coordination": 6.6, "bond_A": 2.141, "bader_charge_e": 2.68}, "Ga": {"coordination": 5.4, "bond_A": 1.99, "bader_charge_e": 2.02}, "O": {"coordination": 3.4, "bond_A": 2.137, "bader_charge_e": -1.35}}}, "r²SCAN": {"a_b_c_A": [5.22, 5.075, 5.124]}, "PBEsol": {"a_b_c_A": [5.198, 5.053, 5.099]}, "LDA": {"a_b_c_A": [5.156, 5.019, 5.059]}, "gap_eV": {"r²SCAN+rVV10": 4.08, "r²SCAN": 4.1, "PBEsol": 3.59, "LDA": 3.58, "HSE06": 5.2}, "last_filled_and_first_empty_levels'_shifts_from_the_polar_phase_eV": {"HSE06": [0.03, 0.1]}, "lowest_sites_found": [{"what": "anion vacancy", "bonded_sites": ["Ga", "Zr", "Zr"], "nearest_dopant_A": 2.1, "nearest_vacancy_A": 4.7}, {"what": "anion vacancy", "bonded_sites": ["Y", "Zr", "Zr"], "nearest_dopant_A": 2.0, "nearest_vacancy_A": 4.7}]}, "tetragonal (P4₂/nmc)": {"search": "PET-MAD relaxed 171 starts, of which 171 kept this phase, and r²SCAN+rVV10 refined 18.", "r²SCAN+rVV10": {"a_b_c_A": [5.129, 5.126, 5.088], "volume_per_cation_site_A3": 33.44, "by_element": {"Y": {"coordination": 7.8, "bond_A": 2.324, "bader_charge_e": 2.27}, "Zr": {"coordination": 6.6, "bond_A": 2.149, "bader_charge_e": 2.69}, "Ga": {"coordination": 4.1, "bond_A": 1.894, "bader_charge_e": 1.99}, "O": {"coordination": 3.3, "bond_A": 2.142, "bader_charge_e": -1.35}}, "rms_shift_from_the_pure_phase_A": 0.24, "share_of_Hf_and_Zr_with_eight_bonds_of_those_that_vacancies_allow": 0.9}, "r²SCAN": {"a_b_c_A": [5.142, 5.141, 5.099]}, "PBEsol": {"a_b_c_A": [5.115, 5.113, 5.076]}, "LDA": {"a_b_c_A": [5.072, 5.07, 5.038]}, "gap_eV": {"r²SCAN+rVV10": 4.4, "r²SCAN": 4.4, "PBEsol": 3.91, "LDA": 3.92, "HSE06": 5.54}, "last_filled_and_first_empty_levels'_shifts_from_the_polar_phase_eV": {"HSE06": [-0.12, 0.28]}, "lowest_sites_found": [{"what": "anion vacancy", "bonded_sites": ["Zr", "Zr", "Zr", "Zr"], "nearest_dopant_A": 4.0, "nearest_vacancy_A": 5.7}, {"what": "anion vacancy", "bonded_sites": ["Zr", "Zr", "Zr", "Zr"], "nearest_dopant_A": 4.2, "nearest_vacancy_A": 5.7}]}, "non-polar orthorhombic (Pbcn)": {"search": "PET-MAD relaxed 387 starts, of which 0 kept this phase, and r²SCAN+rVV10 refined 2.", "not_found": "In r²SCAN+rVV10 it relaxed to a structure nearer to the tetragonal phase. It ended 0.26 Å rms from the pure tetragonal phase, with 1 atom over 0.7 Å from its sites, and 13% of the way to the antipolar phase. That end lies at -7.7 meV per formula unit from the polar phase."}}, "r²SCAN+rVV10_structure_of_the_polar_phase": {"cell_A": [[10.506, 0.0, 0.0], [0.0, 10.163, 0.0], [0.0, 0.0, 10.189]], "fractional_positions": {"Y": "0.0044 0.0027 0.0015; 0.5052 0.5058 0.5100", "Zr": "0.0140 0.0026 0.4989; 0.9858 0.2412 0.2506; 0.9835 0.2456 0.7484; 0.0185 0.5057 0.0007; 0.0156 0.5008 0.5015; 0.9882 0.7369 0.2471; 0.9875 0.7420 0.7438; 0.2372 0.0024 0.2451; 0.2271 0.0249 0.7596; 0.2620 0.2494 0.0090; 0.2651 0.2391 0.4951; 0.2412 0.5142 0.7587; 0.2563 0.7523 0.0028; 0.2569 0.7272 0.4809; 0.5087 0.0047 0.9895; 0.5156 0.0098 0.5022; 0.4839 0.2434 0.2501; 0.4832 0.2425 0.7512; 0.5223 0.5035 0.9951; 0.5095 0.7670 0.2760; 0.7353 0.0130 0.2407; 0.7376 0.0038 0.7487; 0.7636 0.2443 0.0004; 0.7651 0.2396 0.4970; 0.7305 0.5065 0.2500; 0.7383 0.5096 0.7459; 0.7641 0.7411 0.9937; 0.7655 0.7359 0.4946", "Ga": "0.2211 0.4931 0.2572; 0.5072 0.7493 0.7539", "O": "0.1367 0.1390 0.1302; 0.1153 0.1315 0.3744; 0.1321 0.1456 0.6244; 0.1171 0.1478 0.8719; 0.0683 0.4015 0.1745; 0.1828 0.4026 0.4212; 0.0732 0.4100 0.6798; 0.1796 0.4057 0.9214; 0.1557 0.6231 0.1274; 0.1086 0.6340 0.3743; 0.1420 0.6354 0.6211; 0.1133 0.6446 0.8745; 0.0934 0.8806 0.1612; 0.1790 0.8946 0.4135; 0.0967 0.8943 0.6601; 0.1745 0.9015 0.9084; 0.3842 0.1081 0.1269; 0.3644 0.0951 0.3759; 0.3800 0.0989 0.6303; 0.3598 0.1148 0.8809; 0.3203 0.3570 0.1752; 0.4318 0.3232 0.4266; 0.3252 0.3567 0.6653; 0.4311 0.3417 0.9245; 0.3572 0.6088 0.3477; 0.3819 0.6529 0.6523; 0.3590 0.5982 0.9258; 0.3425 0.8330 0.1659; 0.4221 0.8401 0.4428; 0.4178 0.8517 0.8865; 0.6321 0.1475 0.1220; 0.6161 0.1354 0.3726; 0.6356 0.1373 0.6234; 0.6093 0.1410 0.8730; 0.5650 0.4104 0.1733; 0.6822 0.3984 0.4193; 0.5736 0.4036 0.6910; 0.6842 0.4134 0.9285; 0.6229 0.6470 0.1244; 0.6196 0.6375 0.3758; 0.6465 0.6407 0.6246; 0.6117 0.6470 0.8687; 0.5748 0.9123 0.1612; 0.6608 0.8868 0.3977; 0.5708 0.8993 0.6684; 0.6744 0.9056 0.9196; 0.8786 0.1163 0.1298; 0.8625 0.1005 0.3776; 0.8895 0.1056 0.6262; 0.8553 0.1156 0.8713; 0.8188 0.3464 0.1769; 0.9360 0.3340 0.4288; 0.8219 0.3449 0.6697; 0.9323 0.3424 0.9274; 0.8859 0.6109 0.1222; 0.8647 0.6010 0.3740; 0.8907 0.6096 0.6225; 0.8657 0.6036 0.8735; 0.8302 0.8524 0.1583; 0.9281 0.8430 0.4117; 0.8298 0.8526 0.6537; 0.9143 0.8417 0.8986"}}, "notes_on_the_results": {"doubts": ["In LDA, the polar phase relaxed to a structure nearer to the tetragonal phase. It ended 0.20 Å rms from the pure tetragonal phase, with 0 atoms over 0.7 Å from its sites, and 17% of the way to the polar phase."]}, "run_times": ["one phase's search with PET-MAD, and its r²SCAN+rVV10 relaxations in our DFT code, 20 runs (94 atoms): 651 to 4,820 s each on 8 vCPUs (AMD EPYC, Intel Xeon).", "tighter r²SCAN+rVV10 relaxations of the phases in our DFT code, 12 runs (94 atoms): 47 to 130 s each on 8 vCPUs (AMD EPYC, AMD EPYC 9755, Intel Xeon).", "r²SCAN+rVV10 single points in our DFT code, with a search for lower electronic states and Bader charges (94 atoms): 2,203 s on 8 vCPUs (Intel Xeon).", "the phases, bands and saddle relaxed again in r²SCAN, in our DFT code, with steps from PET-MAD (94 atoms): 652 s on 8 vCPUs (AMD EPYC).", "tighter r²SCAN relaxations of the phases in our DFT code (94 atoms): 276 s on 8 vCPUs (Intel Xeon).", "r²SCAN single points in our DFT code, with a search for lower electronic states (94 atoms): 477 s on 8 vCPUs (Intel Xeon).", "the phases, bands and saddle relaxed again in PBEsol, in our DFT code, with steps from PET-MAD (94 atoms): 831 s on 8 vCPUs (Intel Xeon).", "tighter PBEsol relaxations of the phases in our DFT code (94 atoms): 190 s on 8 vCPUs (Intel Xeon).", "PBEsol single points in our DFT code, with a search for lower electronic states (94 atoms): 105 s on 8 vCPUs (AMD EPYC).", "the phases, bands and saddle relaxed again in LDA, in our DFT code, with steps from PET-MAD (94 atoms): 214 s on 8 vCPUs (AMD EPYC).", "tighter LDA relaxations of the phases in our DFT code (94 atoms): 130 s on 8 vCPUs (Intel Xeon).", "LDA single points in our DFT code, with a search for lower electronic states (94 atoms): 59 s on 8 vCPUs (Intel Xeon).", "HSE06 single points in our DFT code, with a search for lower electronic states (94 atoms): 1,712 s on 16 vCPUs (AMD EPYC).", "r²SCAN+rVV10 single points in our DFT code, with a search for lower electronic states, 2 runs (94 atoms): 155 to 165 s each on 8 vCPUs (AMD EPYC, Intel Xeon)."]}